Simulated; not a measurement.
{"formula": "Mg2CoRh5B2", "space_group": "P4/mbm", "property": "dilute substitutional solute", "of": {"solute": "Zr"}, "method": {"name": "r²SCAN supercell, relaxed in a fixed cell and corrected for its strain", "program": "dft", "known_error": "In pure non-magnetic metals, plain r²SCAN missed 22 measured heats of solution by 0.13 eV on average and up to 0.5, 32 changes of volume by 0.6 Å³ and up to 3.8, with transition metals' the worst, and 18 bindings with a vacancy by 0.07 eV and up to 0.2, and all three heats at saturation were 0.3 to 0.7 eV too high; no compound was checked; no magnet was checked in this functional."}, "notes": ["An element's sites are numbered in the order in which the structure lists them.", "The remaining notes are on the crystal's structure and ground state.", "r²SCAN can give a metal moments that are too large, or that the real one lacks, and can choose the wrong order."], "values": {"replaces": "Mg", "heat_of_solution_from_its_element_eV": -2.85, "chemical_potential_of_the_replaced_atom_for_that_heat_from_its_element_eV": -1.59, "heat_of_solution_at_saturation_eV": 0.21, "change_of_volume_Å3_per_solute_atom": 4.1}, "structure": {"cell": {"a": 9.312, "c": 2.901}, "sites": [["Mg", "4g", 0.1761, 0.6761, 0], ["Co", "2a", 0, 0, 0], ["Rh", "2c", 0, 0.5, 0.5], ["Rh", "8j", 0.0712, 0.2151, 0.5], ["B", "4g", 0.3734, 0.8734, 0]], "relaxed_in": "r²SCAN", "starting_structure": "a calculated one from the Materials Cloud three-dimensional crystals database, as copied in the data set Massive Atomic Diversity"}, "ground_state": {"method": "r²SCAN", "program": "dft", "energy_above_hull_meV_per_atom": 0, "magnetic_order": "ferromagnetic"}, "notes_on_the_results": {"notes": ["One atom of Zr took the place of one of Mg or Co or Rh or B in a ferromagnetic supercell of 80 atoms that repeats every 11.0 Å, and the atoms were relaxed in the fixed cell. Each of five unlike sites was calculated.", "Its heat of solution on Mg is −2.85 eV, counted from ω-Zr (space group P6/mmm, lower in r²SCAN than its usual form), so dissolving it gives off heat. That is for the growth of the host that favours the solute most, with a chemical potential, counted from the element at 0 K, of −1.59 eV for Mg, in equilibrium with elemental Rh, solid Co₇Rh₆ from our own calculations and solid Rh₂B from our own calculations. The heat would be −1.96 eV on Co, −0.17 eV on Rh2, 1.04 eV on Rh1 and 2.22 eV on B, in the growth that favours each. So those differences needn't be site preferences. The Zr prefers the site of Mg to that of Co by 1.35 eV where the host is grown poorest in Mg, the site of Mg to that of Co by 0.67 eV where it is poorest in Co, the site of Mg to that of Co by 0.70 eV where it is poorest in Rh, and the site of Mg to that of Co by 0.68 eV where it is poorest in B. At saturation the heat on Mg is 0.21 eV, with chemical potentials, counted from the elements at 0 K, of −2.37 eV for Zr and −0.89 eV for Mg, in equilibrium with elemental Co, solid CoB from the Materials Project, solid Mg₅Rh₈B₄ (structure by analogy) and solid Zr₂Rh₆B (structure by analogy). That heat depends on how stable solid Mg₅Rh₈B₄ and solid Zr₂Rh₆B really are, for which only a predicted structure was used. The higher the heat at saturation, the less dissolves.", "With the Zr on Mg, relaxing moves the nearest atoms: 3 B by 0.01 Å outwards on average; 10 Rh by 0.01 Å inwards on average; 2 Mg by 0.08 Å outwards. The Zr stays on the site, and as nearest neighbours has 3 B at 2.64 to 2.85 Å, 10 Rh at 2.75 to 2.88 Å and 2 Mg at 2.98 Å. By the cell's stress and the host's bulk modulus, each atom of Zr would swell the crystal by 4.1 Å³, or 33% of a mean atom's volume. The Zr has next to no moment. It changes the crystal's net moment by −0.42 μB.", "On Co the Zr would change the volume by +9.7 Å³, has next to no moment, and has 8 Rh at 2.63 Å and 2 Co at 2.94 Å. On Rh2 it would change the volume by +9.1 Å³, has a moment of 0.11 μB against the host's, and has 2 B at 2.47 Å, 2 Co at 2.56 Å and 6 Rh at 2.75 to 2.96 Å. On Rh1 it would change the volume by +11.4 Å³, has next to no moment, and has 4 B at 2.41 Å and 6 Rh at 2.66 to 2.84 Å. On B it would change the volume by +21.6 Å³, has next to no moment, and has 6 Rh at 2.41 to 2.54 Å and 1 Mg at 2.71 Å.", "No site between the atoms was calculated. Each cell was relaxed again after the Zr had been pushed 0.3 Å off its place, so that no symmetry could hold it. That gained no more than 0.02 eV. A lower form may still have been missed. Zero-point motion and the entropy of vibrations are left out."]}, "run_times": {"this_property": ["Choice of a supercell: 3 s on 16 vCPUs (AMD EPYC).", "r²SCAN single point, 18 runs (spin-polarised): from 53 s (20 atoms, 768 k-points) to 33 min (80 atoms, 192 k-points) on 16 vCPUs (Intel Xeon), summing to 1.7 h.", "r²SCAN relaxation in a fixed cell, 15 runs (80 atoms, 3×3×3 k-mesh, spin-polarised): from 90 s (4 steps) to 20 min (6 steps) on 16 vCPUs, summing to 88 min.", "Together these used 51 vCPU-hours.", "Its runs, timed or not, include those on the perfect crystal, but not any shared ones behind its elements' energies and its competing phases."]}}